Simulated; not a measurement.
{"formula": "C", "space_group": "Fmmm", "property": "optical response and colour of a metal", "method": {"name": "r²SCAN+rVV10", "program": "dft", "known_error": "In our tests on 21 metals, its reflectance near 633 nm missed the measured one by 4 percentage points in the median, but by 19 to 28 in copper, TiN and AuAl₂, and in an earlier test by 38 in VN."}, "notes": ["The spectrum is that of independent particles, without local fields or spin–orbit coupling. The free electrons' damping isn't calculated, but taken as 0.1 eV. The transitions between bands are smeared by 0.1 eV, and their lifetimes, which would smooth peaks and dips, are left out.", "A reflectance is a flat surface's at normal incidence, and the colour is that of its mirror reflection in daylight. They and ε are means over polarisations. The film is free-standing and has that mean ε, and the sunlight is AM1.5G. The sphere is far smaller than the wavelength, and a value for a range is a mean over photon energy. The dip is the lowest clear local minimum from 390 to 750 nm, and its place is only rough.", "Local fields would change ε most for light polarised perpendicular to its layers."], "caution": "Some of these results are doubtful; see the notes after them.", "values": {"unscreened_plasma_energy_of_free_electrons_eV": null, "polarisation_of_plasmon_and_onset": "none, as they are those of the mean ε", "lowest_plasmon_eV": null, "interband_onset_eV": null, "reflectance_percent": {"450 nm": 23, "550 nm": 24, "633 nm": 25, "650 nm": 25}, "permittivity_at_633_nm": {"ε1": 4.6, "ε2": 5.8}, "dip_in_reflectance": {"wavelength_nm": 450, "reflectance_percent": 23}, "interband_ε2": {"0.5 eV": 15, "0.75 eV": 12, "1 eV": 9.7, "1.25 eV": 8.0, "1.5 eV": 6.9, "2 eV": 5.7, "3 eV": 5.2, "5 eV": 3.6}, "colour_CIELAB": {"L*": 56, "a*": 1, "b*": 1, "C*": 1}, "sunlight_absorbed_by_an_opaque_piece_percent": 73, "daylight_through_a_10_nm_film_percent": 57, "width_of_hyperbolic_range_eV": 0.0, "absorption_of_a_small_sphere_in_water_um2_per_um3": {"400 to 700 nm": 10, "700 to 1350 nm": 5.7}, "mean_interband_ε2_from_800_to_2500_nm": 10}, "structure": {"cell": {"a": 2.456, "b": 4.251, "c": 6.738}, "sites": [["C", "8h", 0, 0.1667, 0]], "relaxed_in": "r²SCAN+rVV10", "starting_structure": "a calculated one from the Alexandria database"}, "ground_state": {"method": "r²SCAN+rVV10", "program": "dft", "energy_above_hull_meV_per_atom": 0, "magnetic_order": "none"}, "notes_on_the_results": {"notes": ["In this method it is a semimetal, whose few free carriers depend on how the Fermi level is smeared. Their plasma energy comes out about 1.4 eV (1.6 along a, 1.7 along b and 0.3 along c), which is too rough to count as a value, and the plasmon gets none either.", "Up to 8 eV, the mean ε₂ of the transitions between bands has a local peak of 13 at 4.3 eV. It is already over 1 at 0.3 eV, the lowest energy that is looked at, so no onset is given.", "At 633 nm, by axis, ε is 5.4 + 8.5i along a, 5.4 + 8.5i along b and 3.0 + 0.34i along c. Depending on the polarisation, it reflects 33% along a, 33% along b and 7% along c, a contrast of 26 points.", "The absorption of a small sphere of it in water has no strong, clear peak between 0.5 and 5 eV, but rises to 68 μm² per μm³ by 5 eV. The sphere's plasmon needs ε₁ near −3.5 and a small ε₂.", "From 4.29 eV to 7.08 eV, ε₁ is negative for one polarisation and positive for another. But to count as hyperbolic it has to be larger in size than ε₂ in both, and no such range is 0.05 eV wide. Within that stretch it comes nearest at 5.52 eV, where ε is −2.8 + 3.0i along a, −2.8 + 2.9i along b and 2.8 + 0.18i along c.", "The remaining notes are on the crystal's structure and ground state.", "The crystal's relaxation moved far from the starting structure."]}, "run_times": {"this_property": ["r²SCAN+rVV10 single point with independent-particle optics (2 atoms, 3,200 k-points, 800-point k-mesh for the optics, 13 bands, k·p interpolation between the k-points): 16 s on 4 vCPUs (AMD EPYC)."]}}